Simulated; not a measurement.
{"what": "the Hf 4f XPS line, atom by atom", "series": ["the Hf 4f line in this stack, by the atom's bonds and depth, with typical atoms of the commonest and the most unlike bondings", "the core lines of monoclinic HfO₂(010) between electrodes, by the electrode", "the Hf 4f line of Hf in each bonding at an interface, from that of the monoclinic HfO₂(010) there, by the stack"], "stack": "monoclinic HfO₂(010) between Pt(111) electrodes", "model": "The clean cell has 248 atoms and an area of 107 Å², with sides of 11.0 and 10.2 Å. It repeats the electrode and the oxide with no vacuum, so it's a shorted capacitor with two interfaces, whose outer planes of metal are 21.2 Å apart. The electrode is 5 atomic planes of fcc Pt(111). It's strained by +2.0% and −2.7% in the plane, to fit the oxide, which has r²SCAN's lattice. The oxide has its exact formula, with no further oxygen for the electrode. From interface 1 to 2, its planes of 8 cations have 8, 16, 16, 16, 16, 16, 16 and 8 O atoms before, between and after them. The learned potential PET-MAD annealed its faces from 2200 K, with springs that kept the electrode whole and the layers from mixing. r²SCAN took the lowest of 3 such stacks, tried 28 local disturbances on it (none of the last round lowered it by over 0.06 eV), and relaxed its atoms and period. It is one model, and a real interface has many structures.", "method": "XPS binding energies by ΔSCF in VASP 6.6.1, with plane waves to 420 eV and PAW potentials, in the meta-GGA r²SCAN, the meta-GGA LAK and the GGA PBEsol, each self-consistent. A binding energy is the total energy with one core electron taken from one atom, less the ground state's, with the atoms held. The valence electrons relax about the hole. The hole is spherical and has no spin, and the other core electrons are frozen, so there are no multiplets, spin–orbit splittings, satellites or widths. The structures were relaxed beforehand in our DFT code's r²SCAN. The runs have the one k-point (¼, ¼, 0), 0.2 eV of Gaussian smearing and no spin. The electron goes to the Fermi level, so the cell stays neutral. The hole's periodic images are removed by this study's own model of a Gaussian charge between grounded plates, with the oxide's calculated optical permittivity. The metal's electrons screen the hole, partly on its own atom, whose gain is counted in the bands within about 1 eV of the Fermi level. Holes are made only in the metal and within about 5.5 Å of it, since in so small a cell a further one and its images can pull the oxide's conduction band down to the Fermi level. The PAW files are Hf_sv_GW, O and Pt_sv_GW. Where mixing didn't settle, a run went on by direct minimisation, and any error from FEXCP is that first try's.", "known_errors": "Against measurements, this study's HSE06 values (r²SCAN's at metals) were off on average by 0.32 eV (28.4%) in 55 shifts of atoms at interfaces or defects (with the right sign in 50 of the 51 of 0.3 eV or more), 0.33 eV (12.1%) in 16 shifts between layers (with the right sign in 16 of the 16 of 0.3 eV or more) and 0.42 eV (42% of a typical shift of 1 eV) in 38 lines counted from another element's or from a metal's Fermi level. Our marks are 25% with nine right signs in ten for each of the first two groups, and 0.5 eV for the third. By those, the first misses. Without GeO₂'s values, whose miss led us to change Ge's PAW file, the first group was 0.29 eV (26.6%) off, and the first misses. 49 more measured values have no calculated one. A measured peak's assignment to a bonding is itself often inferred, and some were measured on another shell, as Ga's and Ge's 3d. As a test of the frozen core, HSE06's shifts between gas molecules were set against all-electron ΔSCF in PySCF: Hf 4f was, on average over 3 shifts, 0.29 eV (21%) too large. The oxide's binding energies include this model's interface dipole, and are probably too high: against 18 measurements, such stacks' barriers for electrons in our DFT code's HSE06 were 0.8 eV off on average (25%) with oxidised interfaces and 1.3 eV (42%) with stoichiometric ones, mostly too low. In r²SCAN, in two stacks on Ru, a 4 × 4 mesh of k-points lowered the metal's line by 0.12 to 0.13 eV, which can be most of a metal atom's shift, and six of the oxide's by up to 0.06 eV (6% of a shift of 1 eV). In four stacks, twice the area moved eight of the oxide's lines by −0.07 to +0.12 eV. It raised most those whose hole draws part of an electron into the oxide, as happens where the barrier is low. ", "conventions": "A shift is positive where the binding energy is higher, and counts from a layer's mean line in the clean stack: Hf 4f from that of the monoclinic HfO₂(010). A mean line is that of the layer's regular inner atoms, with their mean initial state and the mean screening of up to three of them. In the oxide they are those 3 to 5.5 Å from the metal, which screens them more than it would a thick film, and so unevenly that this zero is uncertain by a few tenths of an eV. A shift's initial-state part is that of the core's Kohn–Sham level in the ground state, and its final-state part is the rest, which comes from how the hole is screened. Each binding energy is calculated as a difference from the same line in a gas. A shift uses no measured value. Bader charges are our DFT code's, in r²SCAN, without the hole. Atoms keep their numbers in the clean stack. A depth counts from the plane that divides two layers, which an interface's own atoms can lie on either side of.", "mean_lines": [{"line": "Hf 4f", "layer": "monoclinic HfO₂(010)", "inner_atoms": 11, "of_which_a_hole_counts_in_the_mean": 3, "shift_eV": "the zero", "Hf 4f binding energy from the Fermi level, less that of gaseous HfF₄ from the vacuum, eV": {"r²SCAN": -8.87, "LAK": -8.72, "PBEsol": -8.86}, "standard_deviation_of_their_initial_state_shifts_in_PBEsol_eV": 0.28, "part of the line that is screening by the other layers, in the continuum model, eV": -0.22}], "atoms_with_a_hole": [{"atom": "Hf89", "place": "2.5 Å into the monoclinic HfO₂(010) from the electrode's outer plane at interface 1", "bonds_angstrom": {"O83": 1.962, "O97": 2.032, "O84": 2.064, "O102": 2.11, "Pt77": 2.618, "O111": 2.694}, "bader_charge": 2.54, "Hf 4f shift, eV": {"r²SCAN": -0.74, "LAK": -0.79, "PBEsol": -0.64}, "parts_of_PBEsol's_shift_eV": {"initial_state": -0.18, "final_state": -0.46}, "Hf 4f binding energy from the Fermi level, less that of gaseous HfF₄ from the vacuum, eV": {"r²SCAN": -9.62, "LAK": -9.5, "PBEsol": -9.51}, "its_gain_of_electrons_with_the_hole_in_r²SCAN": 0.11}, {"atom": "Hf92", "place": "2.5 Å into the monoclinic HfO₂(010) from the electrode's outer plane at interface 1", "bonds_angstrom": {"O100": 2.041, "O88": 2.073, "O103": 2.153, "O85": 2.177, "O108": 2.343, "O82": 2.36, "Pt70": 2.729}, "bader_charge": 2.62, "Hf 4f shift, eV": {"r²SCAN": -0.35, "LAK": -0.37, "PBEsol": -0.3}, "parts_of_PBEsol's_shift_eV": {"initial_state": 0.22, "final_state": -0.52}, "Hf 4f binding energy from the Fermi level, less that of gaseous HfF₄ from the vacuum, eV": {"r²SCAN": -9.22, "LAK": -9.09, "PBEsol": -9.16}, "its_gain_of_electrons_with_the_hole_in_r²SCAN": 0.13}, {"atom": "Hf90", "place": "2.7 Å into the monoclinic HfO₂(010) from the electrode's outer plane at interface 1", "bonds_angstrom": {"O98": 1.973, "O105": 2.066, "O104": 2.103, "O86": 2.125, "Pt79": 2.666, "Pt76": 3.294}, "bader_charge": 2.53, "Hf 4f shift, eV": {"r²SCAN": -0.29, "LAK": -0.33, "PBEsol": -0.22}, "parts_of_PBEsol's_shift_eV": {"initial_state": 0.26, "final_state": -0.48}, "Hf 4f binding energy from the Fermi level, less that of gaseous HfF₄ from the vacuum, eV": {"r²SCAN": -9.17, "LAK": -9.05, "PBEsol": -9.08}, "its_gain_of_electrons_with_the_hole_in_r²SCAN": 0.13}, {"atom": "Hf96", "place": "3.2 Å into the monoclinic HfO₂(010) from the electrode's outer plane at interface 1", "bonds_angstrom": {"O112": 1.987, "O84": 2.0, "O106": 2.032, "O88": 2.04, "O100": 2.085, "O102": 2.283}, "bader_charge": 2.67, "Hf 4f shift, eV": {"r²SCAN": -0.82, "LAK": -0.84, "PBEsol": -0.75}, "parts_of_PBEsol's_shift_eV": {"initial_state": -0.65, "final_state": -0.1}, "Hf 4f binding energy from the Fermi level, less that of gaseous HfF₄ from the vacuum, eV": {"r²SCAN": -9.69, "LAK": -9.56, "PBEsol": -9.61}, "its_gain_of_electrons_with_the_hole_in_r²SCAN": 0.1}, {"atom": "Hf113", "place": "5.1 Å into the monoclinic HfO₂(010) from the electrode's outer plane at interface 1", "bonds_angstrom": {"O121": 2.06, "O97": 2.109, "O111": 2.145, "O125": 2.159, "O104": 2.179, "O105": 2.201, "O131": 2.288}, "bader_charge": 2.73, "Hf 4f shift, eV": {"r²SCAN": 0.29, "LAK": 0.29, "PBEsol": 0.27}, "parts_of_PBEsol's_shift_eV": {"initial_state": 0.33, "final_state": -0.06}, "Hf 4f binding energy from the Fermi level, less that of gaseous HfF₄ from the vacuum, eV": {"r²SCAN": -8.59, "LAK": -8.43, "PBEsol": -8.59}, "its_gain_of_electrons_with_the_hole_in_r²SCAN": 0.17}, {"atom": "Hf116", "place": "5.2 Å into the monoclinic HfO₂(010) from the electrode's outer plane at interface 1", "bonds_angstrom": {"O99": 2.0, "O128": 2.083, "O123": 2.112, "O103": 2.154, "O110": 2.183, "O130": 2.195, "O108": 2.274}, "bader_charge": 2.72, "Hf 4f shift, eV": {"r²SCAN": -0.02, "LAK": -0.01, "PBEsol": -0.01}, "parts_of_PBEsol's_shift_eV": {"initial_state": -0.01, "final_state": 0.0}, "Hf 4f binding energy from the Fermi level, less that of gaseous HfF₄ from the vacuum, eV": {"r²SCAN": -8.89, "LAK": -8.73, "PBEsol": -8.88}, "its_gain_of_electrons_with_the_hole_in_r²SCAN": 0.11}, {"atom": "Hf114", "place": "5.3 Å into the monoclinic HfO₂(010) from the electrode's outer plane at interface 1", "bonds_angstrom": {"O100": 2.047, "O124": 2.074, "O106": 2.114, "O126": 2.139, "O109": 2.14, "O101": 2.145, "O129": 2.223}, "bader_charge": 2.73, "Hf 4f shift, eV": {"r²SCAN": -0.17, "LAK": -0.17, "PBEsol": -0.16}, "parts_of_PBEsol's_shift_eV": {"initial_state": -0.21, "final_state": 0.05}, "Hf 4f binding energy from the Fermi level, less that of gaseous HfF₄ from the vacuum, eV": {"r²SCAN": -9.05, "LAK": -8.89, "PBEsol": -9.02}, "its_gain_of_electrons_with_the_hole_in_r²SCAN": 0.09}, {"atom": "Hf236", "place": "3.0 Å into the monoclinic HfO₂(010) from the electrode's outer plane at interface 2", "bonds_angstrom": {"O244": 2.001, "O243": 2.036, "O220": 2.079, "O232": 2.117, "O226": 2.141, "O224": 2.235}, "bader_charge": 2.68, "Hf 4f shift, eV": {"r²SCAN": -0.32, "LAK": -0.33, "PBEsol": -0.28}, "parts_of_PBEsol's_shift_eV": {"initial_state": 0.0, "final_state": -0.28}, "Hf 4f binding energy from the Fermi level, less that of gaseous HfF₄ from the vacuum, eV": {"r²SCAN": -9.19, "LAK": -9.05, "PBEsol": -9.15}, "its_gain_of_electrons_with_the_hole_in_r²SCAN": 0.15}, {"atom": "Hf238", "place": "2.5 Å into the monoclinic HfO₂(010) from the electrode's outer plane at interface 2", "bonds_angstrom": {"O230": 2.059, "O247": 2.105, "O223": 2.154, "O226": 2.157, "O246": 2.248, "Pt12": 2.718, "Pt8": 3.269}, "bader_charge": 2.58, "Hf 4f shift, eV": {"r²SCAN": -0.19, "LAK": -0.22, "PBEsol": -0.13}, "parts_of_PBEsol's_shift_eV": {"initial_state": 0.46, "final_state": -0.59}, "Hf 4f binding energy from the Fermi level, less that of gaseous HfF₄ from the vacuum, eV": {"r²SCAN": -9.07, "LAK": -8.94, "PBEsol": -8.99}, "its_gain_of_electrons_with_the_hole_in_r²SCAN": 0.18}], "agreement_of_the_functionals_on_those_shifts": {"margin": 0.1, "all methods": {"on_each_atom's_sign": {"agree": 8, "disagree": 0, "too_close_to_tell": 1}, "on_each_pair's_order": {"agree": 29, "disagree": 0, "too_close_to_tell": 7}}, "LAK against r²SCAN": {"on_each_atom's_sign": {"agree": 8, "disagree": 0, "too_close_to_tell": 1}, "on_each_pair's_order": {"agree": 30, "disagree": 0, "too_close_to_tell": 6}, "mean_difference": -0.0178, "mean_absolute_difference_as_percent_of_the_mean_size": 5.6, "mean_absolute_difference_in_changes_between_atoms_as_percent_of_their_mean_size": 6.1}, "PBEsol against r²SCAN": {"on_each_atom's_sign": {"agree": 8, "disagree": 0, "too_close_to_tell": 1}, "on_each_pair's_order": {"agree": 29, "disagree": 0, "too_close_to_tell": 7}, "mean_difference": 0.0433, "mean_absolute_difference_as_percent_of_the_mean_size": 13.5, "mean_absolute_difference_in_changes_between_atoms_as_percent_of_their_mean_size": 11.3}}, "PBEsol's initial-state shifts of all the Hf atoms, with no hole": [{"layer": "monoclinic HfO₂(010)", "bonded_to": "six O", "atoms": 3, "mean_eV": -0.37, "range_eV": [-0.65, 0.0]}, {"layer": "monoclinic HfO₂(010)", "bonded_to": "seven O", "atoms": 42, "mean_eV": 0.04, "range_eV": [-0.21, 0.47]}, {"layer": "monoclinic HfO₂(010)", "bonded_to": "six O and one Pt", "atoms": 5, "mean_eV": 0.17, "range_eV": [0.04, 0.32]}, {"layer": "monoclinic HfO₂(010)", "bonded_to": "five O and one Pt", "atoms": 4, "mean_eV": -0.02, "range_eV": [-0.18, 0.1]}, {"layer": "monoclinic HfO₂(010)", "bonded_to": "five O and two Pt", "atoms": 1, "mean_eV": 0.46}, {"layer": "monoclinic HfO₂(010)", "bonded_to": "four O and two Pt", "atoms": 1, "mean_eV": 0.26}], "median minutes for one hole on 32 CPUs, with each functional starting from the last one's orbitals": {"PBEsol": 25.7, "r²SCAN": 19.8, "LAK": 23.0}, "run_times": ["single points of the ground state in VASP, in PBEsol, then r²SCAN, then LAK (248 atoms): 4,120 s on 32 vCPUs (AMD EPYC).", "single points with a core hole in VASP, in PBEsol, then r²SCAN, then LAK, 9 runs (248 atoms): 2,928 to 5,925 s each on 32 vCPUs (AMD EPYC, Intel Xeon)."]}